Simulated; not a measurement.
{"formula": "Ga8As7P", "space_group": "F-43m", "property": "point defect", "of": {"defect": "O on As's site", "site": ["As", "4a", 0, 0, 0]}, "method": {"name": "HSE06 supercell at one k-point, with the atoms held where r²SCAN left them after a search in PBEsol, and corrected for its size", "program": "VASP 6.6.1, with our DFT code for the band gap and the permittivities, and pydefect 0.10.1 for the correction", "known_error": "Twenty donors' levels were 0.13 eV from measured ones on average, but the eight deeper than 0.1 eV were 0.3 off and the worst 1.2."}, "notes": ["Only the nearest neighbours are listed, so longer bonds may be left out.", "The remaining notes are on the crystal's structure and ground state.", "The gap in r²SCAN is typically 20 to 30% too narrow, by our tests."], "caution": "Some of these results are doubtful; see the notes after them.", "values": {"host_band_gap_eV": 1.49, "stable_charges": [1, 0, -1], "transition_levels": [{"charges": "+1/0", "above_valence_band_eV": 0.96, "below_conduction_band_eV": 0.53}, {"charges": "0/-1", "above_valence_band_eV": 1.26, "below_conduction_band_eV": 0.23}]}, "structure": {"cell": {"a": 11.278}, "sites": [["Ga", "16e", 0.1251, 0.1251, 0.1251], ["Ga", "16e", 0.6227, 0.6227, 0.6227], ["As", "4a", 0, 0, 0], ["As", "24g", -0.0001, 0.25, 0.25], ["P", "4b", 0.5, 0.5, 0.5]], "relaxed_in": "r²SCAN", "starting_structure": "an ordered model of a disordered alloy, made by putting other elements into a structure from the Materials Project or the Crystallography Open Database and relaxing it with the learned potential PET-OMat"}, "ground_state": {"method": "r²SCAN", "program": "our DFT code", "energy_above_hull_meV_per_atom": 3, "magnetic_order": "none"}, "notes_on_the_results": {"notes": ["Charges from +1 to −1 were calculated, in a supercell of 64 atoms whose images lie 11.3 Å apart. There, at one mean-value k-point, away from Γ, VASP relaxed eight defect structures with PBEsol, and then, with r²SCAN, the best at each charge that the defect held. A relaxation stops, often at its first step in the second functional, once it is predicted to gain under 4 meV more in the first or 8 meV in the second, and that gain is counted. One that runs out of steps may have up to 50 meV left. The size correction (after Kumagai and Oba) uses a static permittivity of 13.2. Of two sites it is on the one that is lowest at a charge of +1, by 0.10 eV in PBEsol. Its other charges were started only there, and on another site its levels may differ.", "VASP then ran HSE06 on three of the defect's structures and on the perfect cell, with the atoms held. Those are the states that were stable in r²SCAN or might become so, and the hybrid hasn't tested any other charge. The valence-band top is the perfect cell's highest level, moved by r²SCAN's step from its k-point to the true top, and the gap of 1.5 eV is HSE06's by our DFT code.", "As the Fermi level rises through the gap, the defect's charge goes from +1 to 0, then −1. (+1/0) lies 0.96 eV above the valence-band top and 0.53 eV below the conduction-band bottom. (0/−1) lies 1.26 eV above the valence-band top and 0.23 eV below the conduction-band bottom.", "Counting from the valence-band top, the study from r²SCAN's energies, in the same gap, has (+1/0) at 0.82 eV; (0/−1) at 1.11 eV. Not all of that study's levels are settled.", "At a charge of +1, it has 4 Ga at 2.15 to 2.21 Å, where As had 4 Ga at 2.44 Å. At a charge of 0, with one unpaired electron and 38% of the atoms' spin on three Ga, it has 4 Ga at 2.11 to 2.23 Å, where As had 4 Ga at 2.44 Å. At a charge of −1, it has 4 Ga at 2.08 to 2.14 Å, where As had 4 Ga at 2.44 Å."]}, "run_times": {"this_property": ["Our DFT code, r²SCAN single point (16 atoms, 3×3×3 k-mesh): 8 s on 4 vCPUs (AMD EPYC).", "Our DFT code, HSE06 single point (16 atoms, 4×4×4 k-mesh): 50 s on 16 vCPUs (AMD EPYC).", "Our DFT code, r²SCAN single point with band energies (16 atoms, 4×4×4 k-mesh, bands at 4 k-points): 12 s on 4 vCPUs (AMD EPYC).", "Our DFT code, r²SCAN DFPT Γ-point phonons, permittivity and Born charges with their ground state (16 atoms, 4×4×4 k-mesh, 7×7×7 k-mesh for the density and further k-points of its own for the field's response): 97 s on 16 vCPUs (AMD EPYC).", "pydefect, finite-size charge corrections, 10 runs: 2 to 3 s each on 4 vCPUs, summing to 23 s.", "Its runs, timed or not, include those on the perfect crystal, and the semilocal search for the defect's structures."]}}